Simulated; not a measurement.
{"formula": "Mn2CoAl", "space_group": "F-43m", "property": "surface energy and work function", "of": {"face": "(1 1 1)", "terminations": ["half a plane of Mn, with Al at 0.84 Å beneath it as cut", "half a plane of Mn, with Mn at 0.84 Å and Co at 1.68 Å beneath it as cut"]}, "method": {"name": "r²SCAN on a slab", "program": "dft", "known_error": "In our r²SCAN tests on four faces of Fe and Ni, work functions were 0.25 to 1.0 eV too low, and Fe's mean surface energy matched measurement; other magnets' are untested."}, "notes": ["The slab was started in the crystal's magnetic order, and no other was tried at the face.", "The surface stress is rough: in our test on one face of a metal, it went from 0.8 to 1.9 N/m with the mesh and the thickness.", "The moments are sizes, for each element's outermost atoms, however deep those lie. Each is within a sphere whose radius is about 0.4 of its atom's shortest bond, so a change in that bond at the face changes the value by that alone.", "The cut leaves half of one plane on each side, and a face that ends in a whole plane can have very different values.", "The cut breaks 33.9 Mn–Al (2.53 to 2.92 Å), 27.1 Mn–Co (2.53 to 2.92 Å), 13.6 Mn–Mn (2.53 Å) and 6.8 Co–Al (2.53 Å) bonds per nm², for the two new faces together.", "The slab's two sides differ, so its energy and stress are their means, and any pair of numbers is in the order of the terminations.", "The slab is bare and stoichiometric. A learned potential (PET-OMat) chose its cut and starting positions, from which r²SCAN relaxed it, with its middle held. A reconstruction may have been missed, and no other thickness was tried.", "The remaining notes are on the crystal's structure and ground state.", "A real form can lie above another if it is made at high pressure or temperature. DFT can also misrank two forms, as r²SCAN puts rutile above anatase, and hcp Co above bcc.", "r²SCAN puts the magnetic metals Cr, Fe and Co too low in energy beside many of their compounds, so one that has been made can seem unstable, most of all where that element is among its competing phases.", "r²SCAN can give a metal moments that are too large, or that the real one lacks, and can choose the wrong order.", "r²SCAN's large moments on Mn made several metals' volumes over 5% too large in our tests."], "caution": "The crystal's structure or ground state is in some doubt; see the notes after the results.", "structure": {"cell": {"a": 5.837}, "sites": [["Mn", "4a", 0, 0, 0], ["Mn", "4c", 0.25, 0.25, 0.25], ["Co", "4b", 0.5, 0.5, 0.5], ["Al", "4d", 0.75, 0.75, 0.75]], "relaxed_in": "r²SCAN", "starting_structure": "a calculated one from the Materials Project", "slab": {"atoms": 32, "thickness_A": 13.5, "surface_cell": {"a": 4.13, "b": 7.15, "gamma": 90.0}}}, "values": {"mean_surface_energy_J_per_m2": 2.42, "work_function_eV": [3.81, 3.73], "mean_tensile_surface_stress_averaged_over_directions_N_per_m": 1.8, "outer_atoms_move_out_from_slab_middle_A": [{"Mn": -0.14}, {"Mn": -0.06}], "moment_within_spheres_of_topmost_atoms_μB": [{"Mn": 3.94, "Co": {"least": 0.95, "greatest": 1.51}}, {"Mn": 4.12, "Co": {"least": 0.43, "greatest": 0.82}}], "their_moment_within_spheres_in_the_crystal_μB": [{"Mn": 2.79, "Co": 1.47}, {"Mn": 2.79, "Co": 1.47}]}, "ground_state": {"method": "r²SCAN", "program": "dft", "energy_above_hull_meV_per_atom": 29, "magnetic_order": "ferrimagnetic"}, "notes_on_the_results": {"notes": ["Another cut of this face gives 2.43 J/m², as the mean of its two sides.", "The remaining notes are on the crystal's structure and ground state.", "The crystal lies 29 meV per atom above another structure of this formula, one from our own calculations in space group Fm-3m."]}, "run_times": {"this_property": ["The learned potential PET-OMat, first guess at the structure, which DFT may not use (4 atoms): 10 s on 4 vCPUs (AMD EPYC).", "The learned potential PET-OMat, screening and relaxations of candidate slabs, 3 runs (at most 96 atoms): from 19 s (1 face) to 52 s (7 faces) on 16 vCPUs (Intel Xeon), summing to 98 s.", "r²SCAN relaxation in a fixed cell, 4 runs (spin-polarised, cell with vacuum): from 3.5 min (16 atoms, 81 k-points, 4 steps) to 43 min (32 atoms, 54 k-points, 6 steps) on 16 vCPUs, summing to 62 min.", "r²SCAN single point, 5 runs (spin-polarised): from 99 s (16 atoms, 196 k-points, cell with vacuum) to 10 min (32 atoms, 112 k-points, cell with vacuum) on 16 vCPUs, summing to 28 min.", "r²SCAN single point, 3 runs (4 atoms, spin-polarised): from 1.9 min (3,920 k-points) to 4.0 min (4,480 k-points) on 4 vCPUs (AMD EPYC), summing to 8.0 min.", "r²SCAN relaxation in a fixed cell, with its SCF unconverged (16 atoms, 81 k-points, spin-polarised, cell with vacuum, 2 steps): 2.1 min on 16 vCPUs (AMD EPYC).", "Together these used 26 vCPU-hours.", "These runs were for 4 cuts of its faces together."]}}